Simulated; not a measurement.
{"formula": "C8H10Cl2MnN4O2", "space_group": "C2/c", "property": "refractive index and optical absorption", "method": {"name": "r²SCAN+rVV10 by independent particles, moved to HSE06's gap, without excitons, local fields, phonons or spin–orbit coupling", "program": "dft", "known_error": "We have no test on magnets, and in our tests on 54 other crystals with direct gaps over 1.2 eV, it missed the refractive index measured below the gap by 3% on average."}, "notes": ["The onsets share the error of HSE06's gap. We have no test on such magnets, and in our tests on 44 magnetic insulators of 3d metals HSE06 missed the measured gap by 0.7 eV on average.", "Coordinates of k are in the reciprocal axes of the conventional cell.", "The remaining notes are on the crystal's structure and ground state.", "Without a U, the gap in r²SCAN+rVV10 of a compound with moments on an open d shell can be several times too narrow.", "r²SCAN+rVV10 can choose the wrong magnetic order, or give one to a crystal that really has none."], "caution": "Some of these results are doubtful; see the notes after them.", "structure": {"cell": {"a": 17.497, "b": 7.918, "c": 9.915, "beta": 123.67}, "sites": [["Mn", "4e", 0, 0.2191, 0.25], ["C", "8f", 0.0443, 0.0375, 0.5632], ["C", "8f", 0.1612, 0.2192, 0.631], ["C", "8f", 0.1628, 0.0488, 0.8279], ["C", "8f", 0.206, 0.1691, 0.7914], ["O", "8f", 0.0774, 0.2726, 0.9482], ["N", "8f", 0.0815, 0.0165, 0.2139], ["N", "8f", 0.0806, 0.1524, 0.5159], ["H", "8f", 0.0757, 0.3571, 0.8754], ["H", "8f", 0.0803, 0.3383, 0.0338], ["H", "8f", 0.1894, 0.3132, 0.5907], ["H", "8f", 0.1939, 0.0023, 0.9504], ["H", "8f", 0.2273, 0.2804, 0.1163], ["Cl", "8f", 0.1146, 0.4212, 0.2806]], "relaxed_in": "r²SCAN+rVV10", "starting_structure": "a measured one from the Crystallography Open Database"}, "values": {"refractive_index_at_long_wavelengths": 1.76, "electronic_permittivity": 3.11, "refractive_index_at_589_nm": 1.81, "refractive_index_at_589_nm_by_polarisation": {"at 24° from a": 1.76, "along b": 1.76, "at 57° from c": 1.91}, "birefringence_at_long_wavelengths": 0.139, "birefringence_at_589_nm": 0.148, "abbe_number": 17, "onset_of_direct_absorption_at_1_per_μm_eV": 2.85, "onset_above_band_gap_eV": 0.01, "onset_of_direct_absorption_at_10_per_μm_eV": 4.81, "direct_absorption_at_589_nm_per_μm": 0, "efficiency_of_an_ideal_solar_cell_0.5_μm_thick_by_direct_absorption_percent": 5.3}, "ground_state": {"method": "r²SCAN+rVV10", "program": "dft", "energy_above_hull_meV_per_atom": 200, "magnetic_order": "antiferromagnetic"}, "notes_on_the_results": {"notes": ["Every transition is moved up by 1.44 eV, which makes the least direct gap 2.84 eV, as in HSE06. That is also its band gap.", "The transition across r²SCAN+rVV10's least direct gap, at the zone-boundary point k = (0, 0, 0.5), is weak: its Kane energy 2|p|²/m is 0.03 eV, as a mean over polarisations. No transition at that point up to 3.0 eV higher has a mean Kane energy of 1 eV.", "Some polarisation reaches 1 per μm at 2.84 eV, and at 2.93 eV all of them do, a spread of 0.10 eV. The first polarisation lies along b and the last at 16° from c, 90° apart.", "Up to 10 eV, the mean ε₂, smoothed, has 5 peaks, of which the lowest in energy and the most prominent are 0.40 at 3.0 eV, 2.6 at 5.7 eV, 3.2 at 7.5 eV and 2.3 at 9.2 eV.", "Sunlight (AM1.5G) offers 2.8 mA/cm² above the band gap of 2.84 eV, of which a film 500 nm thick on a mirror, with no reflection at its front, absorbs 2.3. With only the radiative loss of a perfect absorber with that gap, a film's efficiency would be 5.3%. That is as uncertain as the absorption near the edge.", "The shift exceeds the gap that it corrects, so the strength of the absorption near the edge is uncertain. Where that absorption is strong, the index is uncertain too, even at long wavelengths. In a magnet one shift for all transitions is crude, and those within an ion's own shell, which colour many such crystals, are missing. Local fields would lower the index and the absorption most for light polarised perpendicular to its chains.", "The remaining notes are on the crystal's structure and ground state.", "Its volume ends 6% smaller than in the measured structure from which it began. The calculation leaves out thermal and zero-point expansion."]}, "run_times": {"this_property": ["HSE06 single point with band energies (54 atoms, 16 k-points, bands at 4 k-points, spin-polarised): 2.8 min on 16 vCPUs (AMD EPYC).", "r²SCAN+rVV10 single point with independent-particle optics, 2 runs (54 atoms, 72 k-points, spin-polarised): 2.1 min (1 k-point for the optics, 76 empty bands) and 31 min (145 empty bands) on 16 vCPUs (AMD EPYC).", "Together these used 9.5 vCPU-hours."]}}